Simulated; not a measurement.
{"guest": "Ti", "face": "RhAl(110)", "about": "Ti in place of Al, from the face inwards. That bears on whether it gathers at the face of a growing film of RhAl, or is buried in it. The face was cut from the crystal with a = 2.99 Å, with Al and Rh outermost.", "method": "Plane-wave PAW DFT in VASP 6.6.1, with its usual datasets at 450 eV. rev-vdW-DF2 made the structures, from the proposals of the learned potential PET-MAD. RPBE, BEEF-vdW and r²SCAN+rVV10 are single points on those, with all lengths scaled to each one's own lattice. The face is an ideal one, in a small cell with no other defect, and energies are electronic unless they say otherwise. The slab is Al36Rh36, 10.7 Å thick with its lowest 24 atoms held, in a cell of 0.76 nm² by 24.1 Å. Its k-mesh is 3×3 for structures and 4×4 shifted for energies, which are extrapolated from a Gaussian smearing of 0.2 eV, and have a dipole correction. The slab's runs have no spin, and each state was tested for a magnet from one start in rev-vdW-DF2. Against rev-vdW-DF2's, lengths are +1.1% in RPBE, +0.7% in BEEF-vdW, -0.5% in r²SCAN+rVV10. The guest is counted from solid Ti, and the atom that it replaces from solid Al, which needn't be in equilibrium with this compound.", "search": "One Al atom was replaced in each of 3 of its planes. At each site, PET-MAD relaxed 32 starts up to 1.5 Å off the site, and DFT the lowest one or two that stayed within 2.4 Å of it and left the other atoms on theirs. Any structure in which whole planes of the film had slid was set aside, even if lower, since these values are for the unfaulted film. The guest may be lower between the atoms, on top of the face, or where a neighbour has filled the site, none of which is sought here, and nor is any barrier.", "known_errors": ["Our check against measurements, mostly quoted ones, had only lone atoms in pure metals, with no halogen and only two on a lattice site. It added the interstitials' zero-point energies. For the deepest H's energy against the enthalpy of solution in the bulk, in 14 cases (H), rev-vdW-DF2 was off by a mean 0.11 eV (24% of their mean size), and by 21% in the changes between them, which met our mark. The first figure is 42% in RPBE, 52% in BEEF-vdW and 23% in r²SCAN+rVV10. For the face's state against the deepest, beside the enthalpy of segregation, in 15 cases (C, S, Si and H), rev-vdW-DF2 was off by a mean 0.29 eV (23% of their mean size), and by 56% in the changes between them, which missed our mark. The first figure is 25% in RPBE, 25% in BEEF-vdW and 30% in r²SCAN+rVV10. Those on a lattice site were off by 0.70 eV (50%) and 0.75 eV (79%), against measurements that we had marked beforehand as weak.", "In random samples, the differences between a case's states and tops moved by a mean 0.01 eV (1% of their mean size) and at most 0.10 eV, in 174 cases, with two more k-points each way in rev-vdW-DF2. Lone atoms' formation energies then moved by a mean 0.01 eV (1% of their mean size) and at most 0.14 eV, in 171 cases. The Bader charges' grid wasn't tested.", "Our DFT code, a second code with its own datasets, differed on the energies between states and tops by a mean 0.02 eV (1% of their mean size) and at most 0.14 eV, in 122 cases, and in r²SCAN+rVV10 by a mean 0.02 eV (1% of their mean size) and at most 0.15 eV, in 122 cases. It didn't repeat the formation energies.", "On lattice sites, a larger slab moved those differences in rev-vdW-DF2 by a mean 0.11 eV (13% of their mean size) and at most 0.53 eV, in 18 cases, and the formation energies by a mean 0.09 eV (5% of their mean size) and at most 0.59 eV, in 20 cases.", "Between the atoms, a larger slab moved those differences in rev-vdW-DF2 by a mean 0.08 eV (4% of their mean size) and at most 0.37 eV, in 9 cases, and the formation energies by a mean 0.05 eV (4% of their mean size) and at most 0.20 eV, in 9 cases.", "With three times the starts, on the same potential, 1 of 119 states and 1 of 15 tops were new or over 0.05 eV lower."], "sites": [{"site_under_the_outermost_atoms_Å": 0.0, "the_guest_lies": "in the site", "formation_energy_eV": {"rev-vdW-DF2": 0.48, "RPBE": 0.47, "BEEF-vdW": 0.52, "r²SCAN+rVV10": 0.47, "range": "0.05 eV, 10% of their mean size", "signs": "agree"}, "energy_over_that_at_4.3_Å_eV": {"rev-vdW-DF2": 0.16, "RPBE": 0.1, "BEEF-vdW": 0.1, "r²SCAN+rVV10": 0.09, "range": "0.07 eV, 62% of their mean size", "signs": "agree"}, "in_rev-vdW-DF2": {"move_off_the_site_Å": 0.04, "height_over_the_clean_face's_outermost_atoms_Å": -0.04, "nearest_neighbours_Å": {"Rh": [2.6, 2.6, 2.61, 2.61, 2.65, 2.65], "Al": [3.01, 3.01, 3.01, 3.01]}, "bader_charge_e": 1.3, "largest_move_of_a_film_atom_Å": 0.07, "it_and_its_neighbours_Å": "Ti 0.00 0.00 -0.04; Rh -1.48 -2.13 -0.19; Rh 1.48 2.13 -0.19; Rh -2.50 0.72 -0.19; Rh 2.50 -0.72 -0.19; Rh 0.50 -1.41 -2.22; Rh -0.50 1.41 -2.22; Al 1.01 -2.83 0.06; Al -1.01 2.83 0.06; Al 2.00 0.71 -2.18; Al -2.00 -0.71 -2.18"}}, {"site_under_the_outermost_atoms_Å": 2.2, "the_guest_lies": "in the site", "formation_energy_eV": {"rev-vdW-DF2": 0.11, "RPBE": 0.16, "BEEF-vdW": 0.21, "r²SCAN+rVV10": 0.12, "range": "0.10 eV, 67% of their mean size", "signs": "agree"}, "energy_over_that_at_4.3_Å_eV": {"rev-vdW-DF2": -0.22, "RPBE": -0.21, "BEEF-vdW": -0.21, "r²SCAN+rVV10": -0.25, "range": "0.04 eV, 18% of their mean size", "signs": "agree"}, "in_rev-vdW-DF2": {"move_off_the_site_Å": 0.1, "height_over_the_clean_face's_outermost_atoms_Å": -2.09, "nearest_neighbours_Å": {"Rh": [2.47, 2.47, 2.6, 2.6, 2.6, 2.6, 2.71, 2.71], "Al": [2.99, 2.99, 3.0, 3.0]}, "bader_charge_e": 1.39, "largest_move_of_a_film_atom_Å": 0.05, "it_and_its_neighbours_Å": "Ti 0.00 0.00 -2.09; Rh 0.51 -1.43 -0.14; Rh -0.51 1.43 -0.14; Rh -1.49 -2.12 -2.24; Rh 1.49 2.12 -2.24; Rh 2.50 -0.71 -2.24; Rh -2.50 0.71 -2.24; Rh 0.50 -1.42 -4.34; Rh -0.50 1.42 -4.34; Al 1.00 -2.82 -2.18; Al -1.00 2.82 -2.18; Al -2.00 -0.71 0.04; Al 2.00 0.71 0.04"}}, {"site_under_the_outermost_atoms_Å": 4.3, "the_guest_lies": "in the site", "formation_energy_eV": {"rev-vdW-DF2": 0.33, "RPBE": 0.37, "BEEF-vdW": 0.42, "r²SCAN+rVV10": 0.37, "range": "0.09 eV, 24% of their mean size", "signs": "agree"}, "in_rev-vdW-DF2": {"move_off_the_site_Å": 0.04, "height_over_the_clean_face's_outermost_atoms_Å": -4.27, "nearest_neighbours_Å": {"Rh": [2.54, 2.54, 2.6, 2.6, 2.6, 2.6, 2.63, 2.63], "Al": [3.0, 3.0, 3.0, 3.0, 3.02, 3.02]}, "bader_charge_e": 1.39, "largest_move_of_a_film_atom_Å": 0.06, "it_and_its_neighbours_Å": "Ti 0.00 0.00 -4.27; Rh -0.50 1.42 -2.22; Rh 0.50 -1.42 -2.22; Rh 1.49 2.12 -4.32; Rh -1.49 -2.12 -4.32; Rh 2.50 -0.71 -4.32; Rh -2.50 0.71 -4.32; Rh -0.50 1.41 -6.43; Rh 0.50 -1.41 -6.43; Al 2.00 0.71 -2.16; Al -2.00 -0.71 -2.16; Al -1.00 2.83 -4.30; Al 1.00 -2.83 -4.30; Al 1.99 0.70 -6.44; Al -1.99 -0.70 -6.44"}}], "run_times": ["a search with the learned potential PET-MAD, 4 runs (72 atoms): 34 to 47 s each on 16 vCPUs (AMD EPYC, Intel Xeon).", "rev-vdW-DF2 single point on a slab in our DFT code, 4 runs (72 atoms): 39 to 55 s each on 16 vCPUs (AMD EPYC, Intel Xeon).", "r²SCAN+rVV10 single point on a slab in our DFT code, 4 runs (72 atoms): 137 to 323 s each on 16 vCPUs (AMD EPYC, Intel Xeon)."]}